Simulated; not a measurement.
{"series": "A free film of a compound in the phase polar orthorhombic (Pca2₁) with (001) faces, 6 layers of cations thick, in a 1×2 cell, at its crystal's own lattice, with 2 × (OH⁻ added on the polarisation's positive face and H⁺ added on its negative one) in the cell, doped with 1 × (1 Al for the host's cation and 1 interstitial H) in the cell", "what_changes": "the compound", "about": "These values are gathered from the members' own records, and the series may have further members that aren't given here. A pair of members is compared in the methods that have both. The methods disagree on it if two put it in opposite orders, each by more than any stated margin, and it's otherwise too close to tell if one is within that margin. Signs are counted likewise. A percentage is null where the mean size is within the margin. Agreement between methods doesn't show that they're right.", "quantities": [{"quantity": "the segregation energy from the middle to the top layer, in eV for each atom of the first-named dopant", "methods_and_checks": ["Single points, in VASP unless another code is named, on r²SCAN+rVV10 structures that the learned potential PET-MAD searched, at 0 K with static nuclei. One-shot HSE06 is HSE06's energy and levels on r²SCAN+rVV10's orbitals, without self-consistency. Each member is in the lowest form that was found to keep its phase and its dopants' depth, and their sites in those needn't be alike. r²SCAN+rVV10's segregation energies, against 4 estimated from annealed surfaces (Y in ZrO2 and Al2O3, Ca in MgO and Mg in Al2O3): 143% off on average (our mark is 50%), and 3 are too large in size; 4 of 4 have the right sign. This missed our marks. Their trends across dopants, and the solution energies, are unchecked. A search with twice the effort, from another seed, found a lower form, by over 0.05 eV a cell, in 3 of 35 of the dopants' depths that keep their phase. The largest gain was 1.05 eV a cell, or 70% of their mean solution energy."], "members": [{"member": "HfO2", "note": "Its top is the polarisation's negative face.", "r²SCAN+rVV10": -1.627, "r²SCAN": -1.566, "PBEsol": -1.447, "LDA": -1.476, "one-shot HSE06": -1.595}, {"member": "ZrO2", "note": "Its top is the polarisation's negative face.", "r²SCAN+rVV10": -1.375, "r²SCAN": -1.335, "PBEsol": -1.282, "LDA": -1.337, "one-shot HSE06": -1.435}], "agreement": {"margin": 0.03, "all methods": {"on_each_member's_sign": {"agree": 2, "disagree": 0}, "on_each_pair's_order": {"agree": 1, "disagree": 0}}, "r²SCAN against r²SCAN+rVV10": {"on_each_member's_sign": {"agree": 2, "disagree": 0}, "on_each_pair's_order": {"agree": 1, "disagree": 0}, "mean_difference": 0.0505, "mean_absolute_difference_as_percent_of_the_mean_size": 3.4, "mean_absolute_difference_in_changes_between_members_as_percent_of_their_mean_size": 8.3}, "PBEsol against r²SCAN+rVV10": {"on_each_member's_sign": {"agree": 2, "disagree": 0}, "on_each_pair's_order": {"agree": 1, "disagree": 0}, "mean_difference": 0.136, "mean_absolute_difference_as_percent_of_the_mean_size": 9.1, "mean_absolute_difference_in_changes_between_members_as_percent_of_their_mean_size": 34.5}, "LDA against r²SCAN+rVV10": {"on_each_member's_sign": {"agree": 2, "disagree": 0}, "on_each_pair's_order": {"agree": 1, "disagree": 0}, "mean_difference": 0.0945, "mean_absolute_difference_as_percent_of_the_mean_size": 6.3, "mean_absolute_difference_in_changes_between_members_as_percent_of_their_mean_size": 44.8}, "one-shot HSE06 against r²SCAN+rVV10": {"on_each_member's_sign": {"agree": 2, "disagree": 0}, "on_each_pair's_order": {"agree": 1, "disagree": 0}, "mean_difference": -0.014, "mean_absolute_difference_as_percent_of_the_mean_size": 3.1, "mean_absolute_difference_in_changes_between_members_as_percent_of_their_mean_size": 36.5}}}, {"quantity": "the segregation energy from the middle to the bottom layer, in eV for each atom of the first-named dopant", "methods_and_checks": ["Single points, in VASP unless another code is named, on r²SCAN+rVV10 structures that the learned potential PET-MAD searched, at 0 K with static nuclei. One-shot HSE06 is HSE06's energy and levels on r²SCAN+rVV10's orbitals, without self-consistency. Each member is in the lowest form that was found to keep its phase and its dopants' depth, and their sites in those needn't be alike. r²SCAN+rVV10's segregation energies, against 4 estimated from annealed surfaces (Y in ZrO2 and Al2O3, Ca in MgO and Mg in Al2O3): 143% off on average (our mark is 50%), and 3 are too large in size; 4 of 4 have the right sign. This missed our marks. Their trends across dopants, and the solution energies, are unchecked. A search with twice the effort, from another seed, found a lower form, by over 0.05 eV a cell, in 3 of 35 of the dopants' depths that keep their phase. The largest gain was 1.05 eV a cell, or 70% of their mean solution energy."], "members": [{"member": "HfO2", "note": "Its top is the polarisation's negative face.", "r²SCAN+rVV10": -1.597, "r²SCAN": -1.534, "PBEsol": -1.39, "LDA": -1.433, "one-shot HSE06": -1.489}, {"member": "ZrO2", "note": "Its top is the polarisation's negative face.", "r²SCAN+rVV10": -1.428, "r²SCAN": -1.369, "PBEsol": -1.229, "LDA": -1.302, "one-shot HSE06": -1.352}], "agreement": {"margin": 0.03, "all methods": {"on_each_member's_sign": {"agree": 2, "disagree": 0}, "on_each_pair's_order": {"agree": 1, "disagree": 0}}, "r²SCAN against r²SCAN+rVV10": {"on_each_member's_sign": {"agree": 2, "disagree": 0}, "on_each_pair's_order": {"agree": 1, "disagree": 0}, "mean_difference": 0.061, "mean_absolute_difference_as_percent_of_the_mean_size": 4.0, "mean_absolute_difference_in_changes_between_members_as_percent_of_their_mean_size": 2.4}, "PBEsol against r²SCAN+rVV10": {"on_each_member's_sign": {"agree": 2, "disagree": 0}, "on_each_pair's_order": {"agree": 1, "disagree": 0}, "mean_difference": 0.203, "mean_absolute_difference_as_percent_of_the_mean_size": 13.4, "mean_absolute_difference_in_changes_between_members_as_percent_of_their_mean_size": 4.7}, "LDA against r²SCAN+rVV10": {"on_each_member's_sign": {"agree": 2, "disagree": 0}, "on_each_pair's_order": {"agree": 1, "disagree": 0}, "mean_difference": 0.145, "mean_absolute_difference_as_percent_of_the_mean_size": 9.6, "mean_absolute_difference_in_changes_between_members_as_percent_of_their_mean_size": 22.5}, "one-shot HSE06 against r²SCAN+rVV10": {"on_each_member's_sign": {"agree": 2, "disagree": 0}, "on_each_pair's_order": {"agree": 1, "disagree": 0}, "mean_difference": 0.092, "mean_absolute_difference_as_percent_of_the_mean_size": 6.1, "mean_absolute_difference_in_changes_between_members_as_percent_of_their_mean_size": 18.9}}}, {"quantity": "the solution energy in the middle, against the dopants' and the host's own compounds and free H2O at 0 K, in eV for each atom of the first-named dopant", "methods_and_checks": ["Single points, in VASP unless another code is named, on r²SCAN+rVV10 structures that the learned potential PET-MAD searched, at 0 K with static nuclei. One-shot HSE06 is HSE06's energy and levels on r²SCAN+rVV10's orbitals, without self-consistency. Each member is in the lowest form that was found to keep its phase and its dopants' depth, and their sites in those needn't be alike. r²SCAN+rVV10's segregation energies, against 4 estimated from annealed surfaces (Y in ZrO2 and Al2O3, Ca in MgO and Mg in Al2O3): 143% off on average (our mark is 50%), and 3 are too large in size; 4 of 4 have the right sign. This missed our marks. Their trends across dopants, and the solution energies, are unchecked. A search with twice the effort, from another seed, found a lower form, by over 0.05 eV a cell, in 3 of 35 of the dopants' depths that keep their phase. The largest gain was 1.05 eV a cell, or 70% of their mean solution energy."], "members": [{"member": "HfO2", "note": "Its top is the polarisation's negative face.", "r²SCAN+rVV10": 0.581, "r²SCAN": 0.59, "PBEsol": 0.516, "LDA": 0.411, "one-shot HSE06": 0.688}, {"member": "ZrO2", "note": "Its top is the polarisation's negative face.", "r²SCAN+rVV10": 0.553, "r²SCAN": 0.561, "PBEsol": 0.497, "LDA": 0.412, "one-shot HSE06": 0.674}], "agreement": {"margin": 0.03, "all methods": {"on_each_member's_sign": {"agree": 2, "disagree": 0}, "on_each_pair's_order": {"agree": 0, "disagree": 0, "too_close_to_tell": 1}}, "r²SCAN against r²SCAN+rVV10": {"on_each_member's_sign": {"agree": 2, "disagree": 0}, "on_each_pair's_order": {"agree": 0, "disagree": 0, "too_close_to_tell": 1}, "mean_difference": 0.0085, "mean_absolute_difference_as_percent_of_the_mean_size": 1.5, "mean_absolute_difference_in_changes_between_members_as_percent_of_their_mean_size": null}, "PBEsol against r²SCAN+rVV10": {"on_each_member's_sign": {"agree": 2, "disagree": 0}, "on_each_pair's_order": {"agree": 0, "disagree": 0, "too_close_to_tell": 1}, "mean_difference": -0.0605, "mean_absolute_difference_as_percent_of_the_mean_size": 10.7, "mean_absolute_difference_in_changes_between_members_as_percent_of_their_mean_size": null}, "LDA against r²SCAN+rVV10": {"on_each_member's_sign": {"agree": 2, "disagree": 0}, "on_each_pair's_order": {"agree": 0, "disagree": 0, "too_close_to_tell": 1}, "mean_difference": -0.156, "mean_absolute_difference_as_percent_of_the_mean_size": 27.4, "mean_absolute_difference_in_changes_between_members_as_percent_of_their_mean_size": null}, "one-shot HSE06 against r²SCAN+rVV10": {"on_each_member's_sign": {"agree": 2, "disagree": 0}, "on_each_pair's_order": {"agree": 0, "disagree": 0, "too_close_to_tell": 1}, "mean_difference": 0.114, "mean_absolute_difference_as_percent_of_the_mean_size": 20.1, "mean_absolute_difference_in_changes_between_members_as_percent_of_their_mean_size": null}}}, {"quantity": "the solution energy in the top layer, against the dopants' and the host's own compounds and free H2O at 0 K, in eV for each atom of the first-named dopant", "methods_and_checks": ["Single points, in VASP unless another code is named, on r²SCAN+rVV10 structures that the learned potential PET-MAD searched, at 0 K with static nuclei. One-shot HSE06 is HSE06's energy and levels on r²SCAN+rVV10's orbitals, without self-consistency. Each member is in the lowest form that was found to keep its phase and its dopants' depth, and their sites in those needn't be alike. r²SCAN+rVV10's segregation energies, against 4 estimated from annealed surfaces (Y in ZrO2 and Al2O3, Ca in MgO and Mg in Al2O3): 143% off on average (our mark is 50%), and 3 are too large in size; 4 of 4 have the right sign. This missed our marks. Their trends across dopants, and the solution energies, are unchecked. A search with twice the effort, from another seed, found a lower form, by over 0.05 eV a cell, in 3 of 35 of the dopants' depths that keep their phase. The largest gain was 1.05 eV a cell, or 70% of their mean solution energy."], "members": [{"member": "HfO2", "note": "Its top is the polarisation's negative face.", "r²SCAN+rVV10": -1.045, "r²SCAN": -0.976, "PBEsol": -0.931, "LDA": -1.065, "one-shot HSE06": -0.907}, {"member": "ZrO2", "note": "Its top is the polarisation's negative face.", "r²SCAN+rVV10": -0.823, "r²SCAN": -0.774, "PBEsol": -0.785, "LDA": -0.925, "one-shot HSE06": -0.762}], "agreement": {"margin": 0.03, "all methods": {"on_each_member's_sign": {"agree": 2, "disagree": 0}, "on_each_pair's_order": {"agree": 1, "disagree": 0}}, "r²SCAN against r²SCAN+rVV10": {"on_each_member's_sign": {"agree": 2, "disagree": 0}, "on_each_pair's_order": {"agree": 1, "disagree": 0}, "mean_difference": 0.059, "mean_absolute_difference_as_percent_of_the_mean_size": 6.3, "mean_absolute_difference_in_changes_between_members_as_percent_of_their_mean_size": 9.0}, "PBEsol against r²SCAN+rVV10": {"on_each_member's_sign": {"agree": 2, "disagree": 0}, "on_each_pair's_order": {"agree": 1, "disagree": 0}, "mean_difference": 0.076, "mean_absolute_difference_as_percent_of_the_mean_size": 8.1, "mean_absolute_difference_in_changes_between_members_as_percent_of_their_mean_size": 34.2}, "LDA against r²SCAN+rVV10": {"on_each_member's_sign": {"agree": 2, "disagree": 0}, "on_each_pair's_order": {"agree": 1, "disagree": 0}, "mean_difference": -0.061, "mean_absolute_difference_as_percent_of_the_mean_size": 6.5, "mean_absolute_difference_in_changes_between_members_as_percent_of_their_mean_size": 36.9}, "one-shot HSE06 against r²SCAN+rVV10": {"on_each_member's_sign": {"agree": 2, "disagree": 0}, "on_each_pair's_order": {"agree": 1, "disagree": 0}, "mean_difference": 0.0995, "mean_absolute_difference_as_percent_of_the_mean_size": 10.7, "mean_absolute_difference_in_changes_between_members_as_percent_of_their_mean_size": 34.7}}}, {"quantity": "the change in the top's vacuum level over the bottom's, with the dopants in the top layer, in eV", "methods_and_checks": ["Single points, in VASP unless another code is named, on r²SCAN+rVV10 structures that the learned potential PET-MAD searched, at 0 K with static nuclei. One-shot HSE06 is HSE06's energy and levels on r²SCAN+rVV10's orbitals, without self-consistency. Each member is in the lowest form that was found to keep its phase and its dopants' depth, and their sites in those needn't be alike. It hasn't been checked against measurements. A search with twice the effort, from another seed, found a lower form, by over 0.05 eV a cell, in 3 of 35 of the dopants' depths that keep their phase. The largest gain was 1.05 eV a cell, or 70% of their mean solution energy. With hydrogen on the faces, the levels depend on which of several nearly tied arrangements is lowest. In 33 of our first 94 watered films with several forms, those within 0.1 eV of each other differed by over 0.5 eV in the vacuum's step, and by up to 1.9 eV, or 30% of an ionisation energy. A doped film often has several nearly tied forms, and which is lowest can change the vacuum's step by 1 eV, or as much as its whole size."], "members": [{"member": "HfO2", "note": "Its top is the polarisation's negative face.", "r²SCAN+rVV10": 1.19, "r²SCAN": 1.19, "PBEsol": 1.13, "LDA": 1.13}, {"member": "ZrO2", "note": "Its top is the polarisation's negative face.", "r²SCAN+rVV10": 1.42, "r²SCAN": 1.42, "PBEsol": 1.35, "LDA": 1.37}], "agreement": {"margin": 0.05, "all methods": {"on_each_member's_sign": {"agree": 2, "disagree": 0}, "on_each_pair's_order": {"agree": 1, "disagree": 0}}, "r²SCAN against r²SCAN+rVV10": {"on_each_member's_sign": {"agree": 2, "disagree": 0}, "on_each_pair's_order": {"agree": 1, "disagree": 0}, "mean_difference": 0.0, "mean_absolute_difference_as_percent_of_the_mean_size": 0.0, "mean_absolute_difference_in_changes_between_members_as_percent_of_their_mean_size": 0.0}, "PBEsol against r²SCAN+rVV10": {"on_each_member's_sign": {"agree": 2, "disagree": 0}, "on_each_pair's_order": {"agree": 1, "disagree": 0}, "mean_difference": -0.065, "mean_absolute_difference_as_percent_of_the_mean_size": 5.0, "mean_absolute_difference_in_changes_between_members_as_percent_of_their_mean_size": 4.3}, "LDA against r²SCAN+rVV10": {"on_each_member's_sign": {"agree": 2, "disagree": 0}, "on_each_pair's_order": {"agree": 1, "disagree": 0}, "mean_difference": -0.055, "mean_absolute_difference_as_percent_of_the_mean_size": 4.2, "mean_absolute_difference_in_changes_between_members_as_percent_of_their_mean_size": 4.3}}}]}